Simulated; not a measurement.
{"formula": "SrSeO3", "space_group": "P2_1/c", "property": "point defect", "of": {"defect": "Li on Sr's site"}, "method": {"name": "r²SCAN+rVV10 supercell at one k-point, searched from several starting structures in PBEsol, corrected for its size, and set against HSE06's band edges", "program": "VASP 6.6.1, with our DFT code for the band edges and the permittivity, and pydefect 0.10.1 for the correction", "known_error": "Twenty-four acceptors' levels were 0.26 eV from measured ones on average, and mostly too deep, and localised holes were up to 0.8 eV too deep; formation energies were 0.5 eV off for Schottky and Frenkel pairs, nearly all in halides, and a like calculation of neutral oxygen vacancies was 0.8 eV off."}, "notes": ["Charges from +1 to −1 were calculated, in a supercell of 80 atoms whose images lie 11.4 Å apart. There, at one mean-value k-point, away from Γ, VASP relaxed ten defect structures with PBEsol, and then, with r²SCAN+rVV10, the best at each charge that the defect held. A relaxation stops, often at its first step in the second functional, once it is predicted to gain under 4 meV more in the first or 8 meV in the second, and that gain is counted. One that runs out of steps may have up to 50 meV left. The size correction (after Kumagai and Oba) uses a static permittivity of 9.1 to 16.7 by axis.", "The remaining notes are on the crystal's structure and ground state.", "The gap in r²SCAN+rVV10 is typically 20 to 30% too narrow, by our tests."], "caution": "Some of these results are doubtful; see the notes after them.", "values": {"host_band_gap_eV": 5.89, "stable_charges": [0, -1], "further_charges_may_be_stable": true, "transition_levels": [{"charges": "0/-1", "above_valence_band_eV": 1.33, "below_conduction_band_eV": 4.56, "kind": "hole localised at the defect"}], "formation_energy_with_fermi_level_at_valence_band_top_eV": {"+1": 2.31, "0": 1.84, "-1": 3.16}, "formation_energy_with_fermi_level_in_mid_gap_eV": 0.22, "growth_for_these_energies": {"favours_the_defect": "most", "chemical_potentials_from_elements_at_0_K_eV": {"Li": -3.01, "Sr": -5.87}, "in_equilibrium_with": ["solid Sr₂(Se₂O₅)(SeO₃) (structure by analogy)", "solid Li₂SeO₃ (structure by analogy)", "solid SrSeO₄ from the Materials Project"]}, "unpaired_electrons": {"0": 1, "-1": 0}}, "structure": {"cell": {"a": 5.706, "b": 6.486, "c": 8.132, "beta": 95.38}, "sites": [["Sr", "4e", 0.1454, 0.215, 0.1746], ["Se", "4e", 0.3424, 0.6927, 0.0823], ["O", "4e", 0.0966, 0.6584, 0.5973], ["O", "4e", 0.3539, -0.0628, 0.7657], ["O", "4e", 0.2296, 0.5087, 0.9479]], "relaxed_in": "r²SCAN+rVV10", "starting_structure": "a calculated one from the Alexandria database"}, "ground_state": {"method": "r²SCAN+rVV10", "program": "our DFT code", "energy_above_hull_meV_per_atom": 71, "magnetic_order": "none"}, "notes_on_the_results": {"notes": ["Aligned by the mean electrostatic potential, HSE06's valence-band top lies 0.63 eV below r²SCAN+rVV10's, and its conduction-band bottom 0.45 eV above r²SCAN+rVV10's, whose gap is 4.81 eV with the supercell's settings. Unless it is said below, a deep level stays put while those edges move, so its depth changes by that edge's shift.", "At the level (0/−1) the hole is localised on and around one Se (one with 3 O neighbours). Its energy is taken from the orbital that it empties, in the distorted cell with that orbital filled, since r²SCAN would spread it out, and moves with the valence-band top from r²SCAN to HSE06. In our tests holes that spread this far over their neighbours came out 0.2 to 0.3 eV too deep in a cell of the usual size. It isn't known whether the defect can turn positive, since no starting structure put a second hole into the first one's distortion.", "At a charge of −1, it has 5 O at 1.96 to 2.90 Å, where Sr had 8 O at 2.51 to 3.02 Å (of which 3 O are now 3.22 to 3.58 Å away), and lies 0.6 Å off the site. At a charge of 0 the defect has the localised hole. 26% of its orbital is on one Se, with 58% in all on three O nearby. The Se's 3 bonds to O, of 1.70 to 1.73 Å, shorten by 0.04 Å. Farther out, one Li at 3.43 Å moves most, by 0.79 Å.", "At a charge of +1 it or the atoms near it can rearrange, but the best such structure that was found misses being stable by 0.47 eV where it comes nearest: it has 5 O at 1.93 to 2.84 Å, where Sr had 8 O at 2.51 to 3.02 Å (of which 3 O are now 2.78 to 3.97 Å away), and lies 0.8 Å off the site, and 3 O atoms have moved 0.7 to 0.8 Å off their sites, and two O have formed a bond of 1.47 Å.", "The following capture's numbers are only for information, and aren't settled, since the carrier is loosely trapped, and in GaN such a one's emission came out 0.8 eV too low. At a charge of 0 the defect can capture an electron from the conduction-band bottom, which frees 4.56 eV. The atoms then move, by 7.0 amu^½ Å in mass-weighted distance, and give 1.07 eV to phonons, so the emission peaks at 3.49 eV. Of that relaxation, 0.38 eV is the correction for the cell's size, mostly for the ions' polarisation beyond it. The motion and its forces are only those within the cell. By the forces that set off that motion, the phonons' mean energy is 62 meV, and so the Huang–Rhys factor is 17. That makes the band 0.60 eV wide at half its height in the cold, and 0.66 eV at 300 K. The two states' parabolas cross 2.8 eV up, which is the classical barrier to capture without light. Any error in HSE06's gap passes into these energies.", "By this method a hole also traps itself in the perfect crystal, by 0.68 eV, so no more than the rest of its depth binds it to the defect.", "O₂ is taken as no richer than at 1000 K and 1 bar, and all else is at 0 K. With the Fermi level less than 2.72 eV below the conduction-band bottom its energy is below zero, so it would form until it had pushed the Fermi level back.", "Only the nearest neighbours are listed, so longer bonds may be left out. HSE06 often makes so wide a gap too narrow, by a few tenths of an eV or, in the widest, by over 2 eV, so levels may lie further from one edge or both than is given, and one just inside the true gap may be missed. The edges' error also passes into the formation energies of charged states, and of those with a shallow or localised carrier.", "The remaining notes are on the crystal's structure and ground state.", "The crystal's relaxation moved far from the starting structure.", "The crystal's strongest bonds, judged by their lengths, formed layers before its relaxation, and now form a three-dimensional network.", "The crystal lies 71 meV per atom above another structure of this formula, a measured one (COD 2213989) in space group P2_1/m."]}, "run_times": {"this_property": ["Our DFT code, r²SCAN single point (20 atoms, 36 k-points): 25 s on 4 vCPUs (Intel Xeon).", "Our DFT code, r²SCAN single point (20 atoms, 126 k-points): 17 s on 16 vCPUs (Intel Xeon).", "Our DFT code, r²SCAN single point with band energies (20 atoms, 36 k-points, bands at 94 k-points): 16 s on 16 vCPUs (Intel Xeon).", "Our DFT code, r²SCAN single point with band energies, 2 runs (20 atoms): 23 s (60 k-points, bands at 4 k-points) and 28 s (36 k-points, bands at 10 k-points) on 4 vCPUs (Intel Xeon).", "Our DFT code, HSE06 single point (20 atoms, 24 k-points): 51 s on 16 vCPUs (Intel Xeon).", "Our DFT code, r²SCAN DFPT Γ-point phonons, permittivity and Born charges with their ground state (20 atoms, 36 k-points, further k-points of its own for the field's response): 45 s on 16 vCPUs (Intel Xeon).", "pydefect, finite-size charge corrections, 25 runs: 2 to 3 s each on 4 vCPUs (AMD EPYC), summing to 54 s.", "Its runs, timed or not, include those on the perfect crystal, and any on an element, but not those behind its hull of competing phases."]}}